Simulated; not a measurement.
{"formula": "Zr6Ga2B", "space_group": "P-62m", "property": "optical response and colour of a metal", "method": {"name": "r²SCAN", "program": "dft", "known_error": "In our tests on 21 metals, its reflectance near 633 nm missed the measured one by 4 percentage points in the median, but by 19 to 28 in copper, TiN and AuAl₂, and in an earlier test by 38 in VN."}, "notes": ["The spectrum is that of independent particles, without local fields or spin–orbit coupling. The free electrons' damping isn't calculated, but taken as 0.1 eV. The transitions between bands are smeared by 0.1 eV, and their lifetimes, which would smooth peaks and dips, are left out.", "A reflectance is a flat surface's at normal incidence, and the colour is that of its mirror reflection in daylight. They and ε are means over polarisations. The film is free-standing and has that mean ε, and the sunlight is AM1.5G. The sphere is far smaller than the wavelength, and a value for a range is a mean over photon energy.", "The lowest plasmon is taken as the first energy at which ε₁ rises through zero with an ε₂ under 2, or under 5 if that zero is sharp. The strongest peak of energy loss can lie far higher. Over 8 eV ε₁ often grazes zero, so the plasmon can be many eV wide, and another zero could have counted. Its energy hasn't been tested against measurement."], "caution": "The crystal's structure or ground state is in some doubt; see the notes after the results.", "values": {"unscreened_plasma_energy_of_free_electrons_eV": 3.2, "least_unscreened_plasma_energy_over_polarisations_eV": 2.12, "polarisation_of_plasmon_and_onset": "along c", "lowest_plasmon_eV": 16.95, "interband_onset_eV": null, "reflectance_percent": {"450 nm": 46, "550 nm": 50, "633 nm": 57, "650 nm": 58}, "permittivity_at_633_nm": {"ε1": -3.5, "ε2": 19}, "interband_ε2": {"0.5 eV": 50, "0.75 eV": 24, "1 eV": 18, "1.25 eV": 26, "1.5 eV": 31, "2 eV": 17, "3 eV": 14, "5 eV": 10}, "plasmonic_quality_−ε1/ε2_at_633_nm": 0.19, "colour_CIELAB": {"L*": 77, "a*": 3, "b*": 5, "C*": 6}, "sunlight_absorbed_by_an_opaque_piece_percent": 45, "daylight_through_a_10_nm_film_percent": 29, "width_of_hyperbolic_range_eV": 0.0, "absorption_of_a_small_sphere_in_water_um2_per_um3": {"400 to 700 nm": 16, "700 to 1350 nm": 4.5}, "mean_interband_ε2_from_800_to_2500_nm": 26}, "structure": {"cell": {"a": 7.559, "c": 3.526}, "sites": [["Zr", "3f", 0.2371, 0, 0], ["Zr", "3g", 0.5972, 0, 0.5], ["Ga", "2c", "1/3", "2/3", 0], ["B", "1b", 0, 0, 0.5]], "relaxed_in": "r²SCAN", "starting_structure": "a calculated one from the Open Quantum Materials Database"}, "ground_state": {"method": "r²SCAN", "program": "dft", "energy_above_hull_meV_per_atom": 51, "magnetic_order": "none", "kind_of_order_is_decided_in_this_method": false}, "notes_on_the_results": {"notes": ["The free electrons' plasma energy is 3.20 eV (2.1 across c and 4.7 along c). The plasmon is given for light polarised along c, where the crystal conducts best. That polarisation's ε₁ first rises through zero at 1.03 eV, but with an ε₂ of 14 that is too damped to count as a plasmon. The lowest zero that is sharp, or has little loss, is the plasmon at 16.95 eV.", "Up to 8 eV, the mean ε₂ of the transitions between bands has local peaks of 32 at 1.6 eV and 7.4 at 6.8 eV. For light polarised along c, the ε₂ of the transitions between bands is already over 1 at 0.3 eV, the lowest energy that is looked at, so no onset is given. A clear window, in which it stays under 1 just above the plasmon, is looked for only where the plasmon lies under 5 eV.", "At 633 nm, by axis, ε is −0.30 + 18i across c and −9.8 + 19i along c. Depending on the polarisation, it reflects 53% across c and 65% along c, a contrast of 12 points.", "The absorption of a small sphere of it in water has no strong, clear peak between 0.5 and 5 eV, but rises to 51 μm² per μm³ by 5 eV. The sphere's plasmon needs ε₁ near −3.5 and a small ε₂.", "From 1.98 eV to 2.69 eV, ε₁ is negative for one polarisation and positive for another, and that is the widest of several such stretches. But to count as hyperbolic it has to be larger in size than ε₂ in both, and no such range is 0.05 eV wide. Within that stretch it comes nearest at 2.40 eV, where ε is 4.8 + 17i across c and −3.3 + 10i along c.", "The remaining notes are on the crystal's structure and ground state.", "The magnetic order is undecided, since the lowest states are too close to rank with confidence."]}, "run_times": {"this_property": ["r²SCAN single point with independent-particle optics (9 atoms, 432 k-points, 134 bands, k·p interpolation between the k-points): 86 s on 4 vCPUs (AMD EPYC)."]}}